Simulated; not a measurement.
{"formula": "Sr3In2O6", "space_group": "I4/mmm", "property": "Bader charges", "method": {"name": "r²SCAN, with Bader's analysis of the density", "program": "our DFT code", "known_error": "In our tests on over 100 crystals, our DFT code's and VASP's mean charges of an element differed by 0.01 e in the median, and by about 0.3 e at most, in perchlorates, where our DFT code's match a calculation with all the electrons."}, "notes": ["Sites are numbered by element in the order of the structure's list, and are given only where an element's atoms differ by 0.05 e or more.", "A Bader charge is not an oxidation state: in a salt it's usually smaller, and in an alloy it also counts how the atoms share the space.", "Our own script averages the atoms' charges, and gives any maximum of the density on a bond between two like atoms of a non-metal or metalloid to those atoms.", "The remaining notes are on the crystal's structure and ground state.", "The gap of an oxide of Zn, Cd, In or tetravalent Sn in r²SCAN is often half the real one."], "structure": {"cell": {"a": 4.12, "c": 20.378}, "sites": [["Sr", "2a", 0, 0, 0], ["Sr", "4e", 0, 0, 0.1828], ["In", "4e", 0, 0, 0.3997], ["O", "4e", 0, 0, 0.2984], ["O", "8g", 0, 0.5, 0.0806]], "relaxed_in": "r²SCAN", "starting_structure": "a calculated one from the Open Quantum Materials Database"}, "values": {"mean_charges_e": {"Sr": 1.6, "In": 1.84, "O": -1.42}, "charges_of_unlike_sites_e": {"O1": -1.45, "O2": -1.4}, "mean_basin_volumes_Å3": {"Sr": 17.4, "In": 12.9, "O": 15.8}}, "ground_state": {"method": "r²SCAN", "program": "our DFT code", "energy_above_hull_meV_per_atom": 81, "magnetic_order": "none"}, "run_times": {"this_property": ["Our DFT code, r²SCAN single point with Bader charges (11 atoms, 243 k-points): 8 s on 4 vCPUs (AMD EPYC)."]}}